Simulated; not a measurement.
{"formula": "C28H24HgN2O2S2", "space_group": "P-1", "property": "electric field gradients and quadrupole couplings", "method": {"name": "r²SCAN+rVV10", "program": "dft", "known_error": "These runs use's own PAW data, which differ from the ground state's."}, "notes": ["The gradients are for atoms at rest. Vzz is the tensor's principal value of largest size. A coupling is the size of eQVzz/h, for the isotope's tabulated quadrupole moment Q (Stone, IAEA, INDC(NDS)-0833, 2021). A site's number counts its element's sites in the structure's order.", "Spin–orbit coupling is left out, which can move the gradients at and beside Hg. In our tests it moved some heavy elements' by next to nothing, and Bi's in Bi₂Se₃ by over half.", "We haven't compared a gradient at Hg with measurement, so the known error doesn't cover it.", "Our tests had no ²H, and no ¹⁴N in a molecule. Where water or a CH₃, NH₃ or NH₄ group turns, a measured coupling is an average, and can be far smaller.", "The remaining notes are on the crystal's structure and ground state.", "In a crystal of molecules, the gap in r²SCAN+rVV10 was typically 35 to 45% narrower than by G₀W₀ in our tests."], "values": {"sites": {"N": {"Vzz_1e21_V_per_m2": -6.17, "asymmetry": 0.52, "isotope": "14N", "quadrupole_coupling_size_MHz": 3.05, "highest_NQR_line_MHz": 2.69}, "H1": {"Vzz_1e21_V_per_m2": 2.84, "asymmetry": 0.2, "isotope": "2H", "quadrupole_coupling_size_MHz": 0.197, "highest_NQR_line_MHz": 0.157}, "H2": {"Vzz_1e21_V_per_m2": 2.52, "asymmetry": 0.06, "isotope": "2H", "quadrupole_coupling_size_MHz": 0.174, "highest_NQR_line_MHz": 0.133}, "H3": {"Vzz_1e21_V_per_m2": 2.75, "asymmetry": 0.06, "isotope": "2H", "quadrupole_coupling_size_MHz": 0.19, "highest_NQR_line_MHz": 0.146}, "H4": {"Vzz_1e21_V_per_m2": 2.76, "asymmetry": 0.06, "isotope": "2H", "quadrupole_coupling_size_MHz": 0.191, "highest_NQR_line_MHz": 0.146}, "H5": {"Vzz_1e21_V_per_m2": 2.74, "asymmetry": 0.07, "isotope": "2H", "quadrupole_coupling_size_MHz": 0.19, "highest_NQR_line_MHz": 0.145}, "H6": {"Vzz_1e21_V_per_m2": 2.76, "asymmetry": 0.06, "isotope": "2H", "quadrupole_coupling_size_MHz": 0.191, "highest_NQR_line_MHz": 0.146}, "H7": {"Vzz_1e21_V_per_m2": 2.76, "asymmetry": 0.08, "isotope": "2H", "quadrupole_coupling_size_MHz": 0.191, "highest_NQR_line_MHz": 0.147}, "H8": {"Vzz_1e21_V_per_m2": 2.75, "asymmetry": 0.07, "isotope": "2H", "quadrupole_coupling_size_MHz": 0.19, "highest_NQR_line_MHz": 0.146}, "H9": {"Vzz_1e21_V_per_m2": 2.73, "asymmetry": 0.06, "isotope": "2H", "quadrupole_coupling_size_MHz": 0.189, "highest_NQR_line_MHz": 0.145}, "H10": {"Vzz_1e21_V_per_m2": 2.76, "asymmetry": 0.07, "isotope": "2H", "quadrupole_coupling_size_MHz": 0.19, "highest_NQR_line_MHz": 0.146}, "H11": {"Vzz_1e21_V_per_m2": 2.58, "asymmetry": 0.05, "isotope": "2H", "quadrupole_coupling_size_MHz": 0.178, "highest_NQR_line_MHz": 0.136}, "H12": {"Vzz_1e21_V_per_m2": 2.73, "asymmetry": 0.07, "isotope": "2H", "quadrupole_coupling_size_MHz": 0.189, "highest_NQR_line_MHz": 0.145}, "Hg": {"Vzz_1e21_V_per_m2": -70.4, "asymmetry": 0.29, "Vzz_axis": "towards a neighbouring S", "isotope": "201Hg", "quadrupole_coupling_size_MHz": 659, "highest_NQR_line_MHz": 334}, "C1": {"Vzz_1e21_V_per_m2": 2.88, "asymmetry": 0.44}, "C2": {"Vzz_1e21_V_per_m2": 3.07, "asymmetry": 0.23}, "C3": {"Vzz_1e21_V_per_m2": 3.15, "asymmetry": 0.12}, "C4": {"Vzz_1e21_V_per_m2": 3.0, "asymmetry": 0.24}, "C5": {"Vzz_1e21_V_per_m2": 2.97, "asymmetry": 0.41}, "C6": {"Vzz_1e21_V_per_m2": 3.13, "asymmetry": 0.12}, "C7": {"Vzz_1e21_V_per_m2": 3.28, "asymmetry": 0.11}, "C8": {"Vzz_1e21_V_per_m2": 3.03, "asymmetry": 0.17}, "C9": {"Vzz_1e21_V_per_m2": 3.22, "asymmetry": 0.12}, "C10": {"Vzz_1e21_V_per_m2": 3.02, "asymmetry": 0.17}, "C11": {"Vzz_1e21_V_per_m2": 3.06, "asymmetry": 0.14}, "C12": {"Vzz_1e21_V_per_m2": -2.6, "asymmetry": 0.44}, "C13": {"Vzz_1e21_V_per_m2": 2.13, "asymmetry": 0.58}, "C14": {"Vzz_1e21_V_per_m2": 3.83, "asymmetry": 0.34}, "O": {"Vzz_1e21_V_per_m2": -14.0, "asymmetry": 0.38, "isotope": "17O", "quadrupole_coupling_size_MHz": 8.65, "highest_NQR_line_MHz": 2.53}, "S": {"Vzz_1e21_V_per_m2": -22.4, "asymmetry": 0.58, "isotope": "33S", "quadrupole_coupling_size_MHz": 37.5, "highest_NQR_line_MHz": 19.8}}}, "structure": {"cell": {"a": 4.631, "b": 11.307, "c": 12.069, "alpha": 102.53, "beta": 99.54, "gamma": 93.65}, "sites": [["N", "2i", 0.1841, 0.1964, 0.8556], ["H", "2i", 0.021, 0.7893, 0.1271], ["H", "2i", 0.0863, 0.0327, 0.7308], ["H", "2i", 0.1651, 0.4924, 0.3387], ["H", "2i", 0.1492, 0.5822, 0.1682], ["H", "2i", 0.2028, 0.6714, 0.6071], ["H", "2i", 0.2263, 0.4316, 0.5435], ["H", "2i", 0.2578, 0.9631, 0.4337], ["H", "2i", 0.2689, 0.2777, 0.3236], ["H", "2i", 0.2562, 0.4594, -0.0136], ["H", "2i", 0.4055, 0.338, 0.7048], ["H", "2i", 0.4373, 0.1105, 0.7436], ["H", "2i", 0.4451, 0.8677, 0.5951], ["Hg", "1a", 0, 0, 0], ["C", "2i", 0.085, 0.1813, 0.6463], ["C", "2i", 0.1167, 0.3457, 0.5486], ["C", "2i", 0.1231, 0.712, 0.5358], ["C", "2i", 0.1549, 0.8758, 0.4383], ["C", "2i", 0.205, 0.1228, 0.7428], ["C", "2i", 0.2187, 0.2929, 0.6393], ["C", "2i", 0.2129, 0.4391, 0.259], ["C", "2i", 0.2048, 0.4897, 0.1635], ["C", "2i", 0.2589, 0.8228, 0.529], ["C", "2i", 0.2751, 0.3194, 0.2512], ["C", "2i", 0.2649, 0.4207, 0.0614], ["C", "2i", 0.3375, 0.2497, 0.1492], ["C", "2i", 0.337, 0.302, 0.054], ["C", "2i", 0.4119, 0.2318, 0.9438], ["O", "2i", 0.3318, 0.7892, 0.0626], ["S", "2i", 0.4059, 0.0961, 0.1438]], "relaxed_in": "r²SCAN+rVV10", "starting_structure": "a measured one from the Crystallography Open Database"}, "ground_state": {"method": "r²SCAN+rVV10", "program": "dft", "energy_above_hull_meV_per_atom": 176, "magnetic_order": "none"}, "notes_on_the_results": {"notes": ["The remaining notes are on the crystal's structure and ground state.", "Its volume ends 7% smaller than in the measured structure from which it began. The calculation leaves out thermal and zero-point expansion."]}, "run_times": {"this_property": ["r²SCAN+rVV10 single point with electric field gradients (59 atoms, 72 k-points): 47 s on 4 vCPUs (Intel Xeon)."]}}